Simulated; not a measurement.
{"formula": "Y2Pd3ZnGa4", "space_group": "P-4m2", "property": "relaxed structure and formation energy", "method": {"name": "r²SCAN", "program": "dft", "known_error": "On alloys and other crystals with few anions or none in our tests, it missed measured formation enthalpies by 0.05 eV per atom and volumes by 1.5% on average. Its competing phases and elements may have used any of our builds. Put on one zero, their energies agreed within 0.13 meV per atom in nine of ten, but about one magnetic run in fifty ended in another state."}, "notes": ["A learned potential took the relaxation's first steps, and DFT finished it. No distortion of lower symmetry was looked for, except any that an order of spins or orbitals brings, so the crystal may be unstable against one.", "The hull is built from a list of measured and predicted phases of these elements, in the same method. Most of those were relaxed by a learned potential and then loosely by DFT, which in a few left the potential's cell as it was.", "In our tests the cohesive energies of 22 transition metals missed by 0.4 eV per atom on average, and a compound carries its elements' errors in proportion.", "The states at the Fermi level are averaged over about 0.1 eV.", "A label such as Pd1 counts that element's sites, in the structure's order.", "Our list of phases has no other structure of this formula, so none was compared."], "structure": {"cell": {"a": 4.131, "c": 10.712}, "sites": [["Y", "2g", 0, 0.5, 0.2515], ["Pd", "1a", 0, 0, 0], ["Pd", "2g", 0, 0.5, 0.6354], ["Zn", "1b", 0.5, 0.5, 0], ["Ga", "1c", 0.5, 0.5, 0.5], ["Ga", "1d", 0, 0, 0.5], ["Ga", "2g", 0, 0.5, 0.8641]], "relaxed_in": "r²SCAN", "before_relaxation": {"source": "a calculated one from the Alexandria database", "space_group": "P-4m2", "cell": {"a": 4.056, "c": 11.344}, "sites": [["Y", "2g", 0, 0.5, 0.2504], ["Pd", "1a", 0, 0, 0], ["Pd", "2g", 0, 0.5, 0.6419], ["Zn", "1b", 0.5, 0.5, 0], ["Ga", "1c", 0.5, 0.5, 0.5], ["Ga", "1d", 0, 0, 0.5], ["Ga", "2g", 0, 0.5, 0.8617]]}}, "values": {"formation_energy_eV_per_atom": -0.758, "energy_above_hull_meV_per_atom": 47, "cohesive_energy_eV_per_atom": 4.09, "band_gap_eV": 0.0, "states_at_fermi_level_per_eV_per_atom": 0.55, "unenhanced_sommerfeld_coefficient_mJ_per_K2_per_mol_of_atoms": 1.29, "density_g_per_cm3": 7.64, "volume_Å3_per_atom": 18.28, "magnetic_order": "none", "dimensions_of_bonding": 3, "is_polar": false, "nearest_neighbours_Å": {"Pd–Ga": 2.45, "Zn–Ga": 2.53, "Y–Pd": 3.16}, "neighbours": {"Y": "6 Pd (4 at 3.16 and 2 at 3.39 Å), 8 Ga (4 at 3.17 and 4 at 3.37 Å) and 2 Zn at 3.39 Å", "Pd1": "4 Ga at 2.53 Å, 4 Zn at 2.92 Å and 4 Y at 3.39 Å [distorted cuboctahedron]", "Pd2": "5 Ga (1 at 2.45 and 4 at 2.52 Å) and 4 Y at 3.16 Å", "Zn": "4 Ga at 2.53 Å, 4 Pd at 2.92 Å and 4 Y at 3.39 Å [distorted cuboctahedron]", "Ga1 and Ga2": "4 Pd at 2.52 Å, 4 Ga at 2.92 Å and 4 Y at 3.37 Å [distorted cuboctahedron]", "Ga3": "3 Pd (1 at 2.45 and 2 at 2.53 Å), 2 Zn at 2.53 Å and 4 Y at 3.17 Å"}, "lowest_mixture_of_other_formulas": [{"formula": "YPdGa2", "space_group": "Cmcm", "share_of_atoms": 0.8, "formation_energy_eV_per_atom": -0.857, "structure_is_from": "the Materials Project"}, {"formula": "PdZn", "space_group": "P4/mmm", "share_of_atoms": 0.2, "formation_energy_eV_per_atom": -0.596, "structure_is_from": "the Materials Project"}], "energy_above_that_mixture_meV_per_atom": 47}, "notes_on_the_results": {"notes": ["The formation energy is relative to hcp Y (ferromagnetic in r²SCAN, unlike the real metal; the moments lower that metal by about 40 meV per Y atom), fcc Pd (ferromagnetic in r²SCAN, unlike the real metal; the moments lower that metal by about 10 meV per Pd atom), hcp Zn and α-Ga.", "No lower state came from starting with parallel or opposed spins."]}, "run_times": {"relaxation_and_ground_state": ["The learned potential PET-MAD, first guess at the structure, which DFT may not use (10 atoms): 8 s on 4 vCPUs (AMD EPYC).", "r²SCAN single point, 8 runs (10 atoms): from 12 s (196 k-points, light settings) to 30 s (196 k-points, spin-polarised, light settings) on 4 vCPUs (AMD EPYC), summing to 2.7 min.", "r²SCAN single point, 4 runs (20 atoms, spin-polarised, light settings): from 16 s (98 k-points) to 27 s (108 k-points) on 16 vCPUs (AMD EPYC), summing to 86 s.", "r²SCAN relaxation (10 atoms, 200 k-points, 6 steps): 37 s on 4 vCPUs (AMD EPYC).", "r²SCAN relaxation (10 atoms, 486 k-points, 5 steps): 15 s on 16 vCPUs (AMD EPYC).", "r²SCAN single point with band energies (10 atoms, 256 k-points, bands at 126 k-points): 19 s on 16 vCPUs (AMD EPYC).", "Together these used 46 vCPU-minutes."]}}